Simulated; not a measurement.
{"formula": "GdMnGe2O7", "space_group": "Cmme", "property": "dielectric response", "method": {"name": "r²SCAN+U (U = 1.7 eV on Mn) finite displacements for the vibrations and the Born charges, by forces and Berry phases, and HSE06 perturbation theory for the electronic permittivity, at 0 K, in its magnetic order and averaged over that order's domains", "program": "dft", "known_error": "In our tests of this method on magnetic insulators in which HSE06 gave a value, most of them with a U, the electronic permittivity was typically 5% from the measured one (12 crystals, whose mean errors reached 10%), and the static one typically 7% (15, many measured at room temperature, whose mean errors reached 21%)."}, "notes": ["Perturbation theory here doesn't take r²SCAN with spin, so the electronic permittivity is HSE06's, on the same structure.", "The indices and the reflectance, at normal incidence, hold well below the gap and above the vibrations, and the polarisability is by Clausius and Mossotti's relation. A single permittivity is a mean over directions, and the single index and the reflectance follow from the mean electronic permittivity. The principal indices are listed lowest first, and the birefringence is their spread.", "Tensors have x along a and y in the plane of a and b, and a Born tensor is that of the atom at its site's listed position, with a row for each direction of the field. An element's sites are numbered in the structure's order.", "The listed frequencies are harmonic, at Γ and transverse, with each degenerate set given once. Stability away from Γ wasn't calculated.", "The remaining notes are on the crystal's structure and ground state.", "In our tests on oxides, the gap in r²SCAN with a U missed measured ones by 0.5 eV on average, and was about as often too wide as too narrow.", "r²SCAN+U can choose the wrong magnetic order, or give one to a crystal that really has none."], "caution": "The crystal's structure or ground state is in some doubt; see the notes after the results.", "structure": {"cell": {"a": 7.867, "b": 13.531, "c": 4.751}, "sites": [["Gd", "4a", 0.25, 0, 0], ["Mn", "4e", 0.25, 0.25, 0], ["Ge", "8m", 0, 0.137, 0.4802], ["O", "4g", 0, 0.25, 0.685], ["O", "8m", 0, 0.0468, 0.7391], ["O", "16o", 0.1726, 0.1459, 0.2421]], "relaxed_in": "r²SCAN+U (U = 1.7 eV on Mn)", "starting_structure": "a calculated one from the Materials Project"}, "values": {"static_permittivity": 12.0, "electronic_permittivity": 3.95, "ionic_permittivity": 8.07, "refractive_index": 1.99, "principal_refractive_indices": [1.925, 2.0, 2.034], "birefringence": 0.11, "reflectance_below_the_gap": 0.109, "electronic_polarisability_Å3_per_formula_unit": 15.0, "static_permittivity_tensor": [[12.5, 0, 0], [0, 11.7, 0], [0, 0, 11.8]], "electronic_permittivity_tensor": [[3.7, 0, 0], [0, 4.14, 0], [0, 0, 4.0]], "born_charges_e": [{"site": "Gd", "mean": 4.05, "tensor": [[4.06, 0, 0], [0, 4.78, 0], [0, 0, 3.31]]}, {"site": "Mn", "mean": 3.22, "tensor": [[2.58, 0, -0.78], [0, 3.55, 0], [-0.18, 0, 3.53]]}, {"site": "Ge", "mean": 3.81, "tensor": [[3.75, 0, 0], [0, 3.65, -0.16], [0, -0.15, 4.05]]}, {"site": "O1", "mean": -2.05, "tensor": [[-1.7, 0, 0], [0, -2.41, 0], [0, 0, -2.05]]}, {"site": "O2", "mean": -2.16, "tensor": [[-2.13, 0, 0], [0, -2.22, 0.56], [0, 0.63, -2.13]]}, {"site": "O3", "mean": -2.13, "tensor": [[-2.04, -0.31, 0.85], [-0.26, -2.2, 0.3], [0.59, 0.45, -2.16]]}], "infrared_active_frequencies_cm-1": [90, 135, 139, 167, 172, 190, 207, 222, 245, 251, 297, 319, 332, 348, 365, 372, 393, 460, 480, 504, 545, 679, 703, 731, 753, 779, 795], "permittivity_that_each_adds": [0.02, 0.07, 0.22, 0.09, 0.91, 0.25, 1.47, 0.26, 1.12, 0.24, 0.13, 0.01, 0.45, 0.02, 0.12, 0.86, 0.02, 0.0, 0.05, 0.67, 0.12, 0.32, 0.16, 0.37, 0.07, 0.02, 0.01], "other_optical_frequencies_cm-1": [91, 112, 126, 144, 149, 187, 195, 208, 210, 223, 246, 270, 274, 294, 314, 334, 369, 373, 383, 388, 396, 417, 435, 451, 505, 538, 561, 583, 671, 686, 725, 761, 779, 780, 792, 814], "highest_polar_longitudinal_frequency_cm-1": 862}, "ground_state": {"method": "r²SCAN+U", "program": "dft", "energy_above_hull_meV_per_atom": 0, "magnetic_order": "antiferromagnetic", "kind_of_order_is_decided_in_this_method": false}, "notes_on_the_results": {"notes": ["Of the 8.07 that the ions add to the mean permittivity, 1.47 comes from the vibration at 207 cm⁻¹ (kinetic energy 70% O and 28% Mn), 1.12 from that at 245 cm⁻¹ (44% O, 38% Ge and 15% Gd) and 0.91 from that at 172 cm⁻¹ (40% Gd, 27% Mn, 22% O and 12% Ge). The lowest vibration that adds 0.1 or more is at 139 cm⁻¹ (54% Gd, 24% Ge, 11% Mn and 11% O), and adds 0.22. The polar vibrations' mean frequency, weighted by what each adds and taken over inverse squares, is 245 cm⁻¹.", "The lowest optical vibration's kinetic energy is 74% Mn and 16% O, and the highest one's 89% O and 11% Ge.", "The structure's symmetry forbids piezoelectricity.", "For comparison, the crystal was relaxed again and calculated wholly in PBEsol, with a U of 3.9 eV on Mn. Its volume there is 0.7% smaller. Its gap on the k-mesh is then 1.69 eV. That gives a mean electronic permittivity of 4.74 and a static one of 13.9, with the lowest vibration at 76 cm⁻¹. That relaxation, and any run in PBEsol with phonons or Berry phases, count in this record's times, but not in its values.", "The remaining notes are on the crystal's structure and ground state.", "The magnetic order is undecided, since the lowest states are too close to rank with confidence."]}, "run_times": {"this_property": ["r²SCAN+U finite-difference Γ-point phonons with their ground state (22 atoms, 60 k-points, spin-polarised): 14 min on 16 vCPUs (AMD EPYC).", "r²SCAN+U single point with Berry-phase polarisation, 39 runs (22 atoms, 96 k-points, spin-polarised): 21 to 39 s each on 16 vCPUs, summing to 20 min.", "HSE06 single point (22 atoms, 24 k-points, spin-polarised): 4.0 min on 16 vCPUs (AMD EPYC).", "HSE06 DFPT permittivity and Born charges with their ground state (22 atoms, 24 k-points, further k-points of its own for the field's response, spin-polarised): 6.5 min on 32 vCPUs (AMD EPYC).", "PBEsol+U single point, 4 runs (22 atoms, spin-polarised): from 16 s (24 k-points, light settings) to 34 s (45 k-points) on 4 vCPUs (AMD EPYC), summing to 95 s.", "PBEsol+U single point (22 atoms, 150 k-points, spin-polarised): 26 s on 16 vCPUs (AMD EPYC).", "PBEsol+U search for the lowest filling of the orbitals, 2 runs (22 atoms, 12 k-points, spin-polarised, light settings): 17 to 18 s each on 4 vCPUs (AMD EPYC).", "PBEsol+U relaxation (22 atoms, 45 k-points, spin-polarised, 6 steps): 21 s on 16 vCPUs (AMD EPYC).", "PBEsol+U single point with band energies, 3 runs (22 atoms, 150 k-points, spin-polarised): from 32 s (bands at 20 k-points) to 45 s (bands at 94 k-points) on 16 vCPUs (AMD EPYC), summing to 1.9 min.", "PBEsol+U DFPT Γ-point phonons, permittivity and Born charges with their ground state (22 atoms, 60 k-points, further k-points of its own for the field's response, spin-polarised): 3.8 min on 16 vCPUs (AMD EPYC).", "Together these used 15 vCPU-hours."]}}